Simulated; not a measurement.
{"formula": "SnSiS3", "space_group": "P2_1/c", "property": "electronic permittivity and Born charges", "method": {"name": "HSE06 perturbation theory, with the ions held, on the structure from r²SCAN+rVV10", "program": "dft", "known_error": "In our tests of HSE06 on 19 crystals without moments, the electronic permittivity was typically 2% from the measured one, and at worst 35% too low."}, "notes": ["The indices and the reflectance, at normal incidence, hold well below the gap and above the vibrations, and the polarisability is by Clausius and Mossotti's relation. A single permittivity is a mean over directions, and the single index and the reflectance follow from the mean electronic permittivity. The principal indices are listed lowest first, and the birefringence is their spread.", "Tensors have x along a and y in the plane of a and b, and a Born tensor is that of the atom at its site's listed position, with a row for each direction of the field. An element's sites are numbered in the structure's order.", "The structure's stability wasn't tested in HSE06.", "The values leave out spin–orbit coupling.", "The remaining notes are on the crystal's structure and ground state.", "The gap in r²SCAN+rVV10 is typically 20 to 30% too narrow, by our tests."], "caution": "Some of these results are doubtful; see the notes after them.", "structure": {"cell": {"a": 7.249, "b": 10.421, "c": 6.641, "beta": 105.9}, "sites": [["Sn", "4e", 0.134, 0.0671, 0.2861], ["Si", "4e", 0.3073, 0.7156, 0.4839], ["S", "4e", 0.0551, 0.6739, 0.9043], ["S", "4e", 0.2233, 0.5215, 0.4229], ["S", "4e", 0.4967, 0.7295, 0.7979]], "relaxed_in": "r²SCAN+rVV10", "starting_structure": "a calculated one from the Alexandria database"}, "values": {"electronic_permittivity": 6.14, "refractive_index": 2.48, "principal_refractive_indices": [2.305, 2.529, 2.591], "birefringence": 0.285, "reflectance_below_the_gap": 0.181, "electronic_polarisability_Å3_per_formula_unit": 18.2, "electronic_permittivity_tensor": [[5.48, 0, -0.39], [0, 6.71, 0], [-0.39, 0, 6.23]], "born_charges_e": [{"site": "Sn", "mean": 3.3, "tensor": [[2.65, -0.06, -0.53], [-0.69, 4.01, 0.09], [-0.47, 0.04, 3.24]]}, {"site": "Si", "mean": 2.79, "tensor": [[2.57, 0.7, 0.06], [-0.4, 2.85, -0.05], [-0.17, -0.19, 2.95]]}, {"site": "S1", "mean": -2.37, "tensor": [[-1.82, -0.37, 0.2], [-0.29, -3.72, 0.02], [0.48, -0.07, -1.58]]}, {"site": "S2", "mean": -2.01, "tensor": [[-1.7, -0.63, 0.01], [-0.49, -2.25, 0.44], [-0.23, 0.57, -2.07]]}, {"site": "S3", "mean": -1.71, "tensor": [[-1.69, 0.01, 0.27], [-0.13, -0.89, -0.28], [0.38, -0.37, -2.55]]}]}, "ground_state": {"method": "r²SCAN+rVV10", "program": "dft", "energy_above_hull_meV_per_atom": 0, "magnetic_order": "none"}, "notes_on_the_results": {"notes": ["Those differ slightly, which adds to the error of any difference between the runs, and can by itself fail a check.", "The field's k-mesh was a little too coarse. So HSE06's response is corrected by two thirds of the change that r²SCAN shows from that mesh to a converged one, since HSE06's electronic permittivity changed by about that share in our tests. Uncorrected, the mean electronic permittivity is 5.99.", "Light that passes straight through the layers has indices of 2.526 and 2.591, which differ by 0.065."]}, "run_times": {"this_property": ["HSE06 single point (20 atoms, 12 k-points): 18 s on 16 vCPUs (AMD EPYC).", "HSE06 DFPT permittivity and Born charges with their ground state (20 atoms, 12 k-points): 10 min on 32 vCPUs (AMD EPYC).", "r²SCAN DFPT permittivity and Born charges with their ground state (20 atoms, 12 k-points): 65 s on 16 vCPUs (AMD EPYC).", "r²SCAN DFPT permittivity and Born charges with their ground state (20 atoms, 32 k-points, further k-points of its own for the field's response): 1.9 min on 16 vCPUs (AMD EPYC).", "Together these used 6.4 vCPU-hours."]}}